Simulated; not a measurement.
{"formula": "C7H3NO4Pb", "space_group": "P2_1/c", "property": "band gap", "method": {"name": "HSE06, without phonons or spin–orbit coupling, but for the values that name the coupling", "program": "dft", "known_error": "In our tests on crystals other than halides to which it gave 4 to 6 eV, HSE06 missed 14 measured band gaps by 0.4 eV on average, nearly always too narrow, and 28 edges of absorption by as much, either way."}, "notes": ["HSE06's band edges were sought on its k-mesh, at points where the ground state's bands lie at or near their edges, and where its own levels pointed to a narrower gap. So a place that symmetry doesn't fix is usually taken from those bands, and is only rough.", "The change that spin–orbit coupling makes to the gap is from HSE06 made self-consistent with it.", "Coordinates of k are in the reciprocal axes of the conventional cell."], "structure": {"cell": {"a": 11.535, "b": 4.436, "c": 14.106, "beta": 89.76}, "sites": [["Pb", "4e", 0.1066, 0.0257, 0.3588], ["C", "4e", 0.1123, 0.1556, 0.1237], ["C", "4e", 0.2223, 0.5241, 0.6326], ["C", "4e", 0.2716, 0.0666, 0.9603], ["C", "4e", 0.2986, 0.5583, 0.5565], ["C", "4e", 0.3398, 0.6975, 0.2312], ["C", "4e", 0.4002, 0.7204, 0.571], ["C", "4e", 0.4213, 0.6563, 0.1595], ["O", "4e", 0.0349, 0.1086, 0.1869], ["O", "4e", 0.1015, 0.1579, 0.5582], ["O", "4e", 0.1923, 0.5665, 0.4136], ["O", "4e", 0.3254, 0.21, 0.4303], ["N", "4e", 0.2426, 0.6451, 0.718], ["H", "4e", 0.3518, 0.6008, 0.301], ["H", "4e", 0.462, 0.7479, 0.014], ["H", "4e", 0.5002, 0.5316, 0.1727]], "relaxed_in": "r²SCAN+rVV10", "starting_structure": "a measured one from the Crystallography Open Database"}, "values": {"band_gap_eV": 4.09, "gap_type": "indirect", "valence_top_at": "near k = (0.5, 0.36, 0)", "conduction_bottom_at": "Γ", "least_direct_gap_eV": 4.26, "least_direct_gap_at": "near k = (0.33, 0.24, 0)", "band_gap_with_spin_orbit_eV": 4.06, "least_direct_gap_with_spin_orbit_eV": 4.22}, "ground_state": {"method": "r²SCAN+rVV10", "program": "dft", "energy_above_hull_meV_per_atom": 205, "band_gap_eV": 3.09, "band_gap_with_spin_orbit_eV": 3.07, "magnetic_order": "none"}, "run_times": {"this_property": ["HSE06 single point with band energies (64 atoms, 10 k-points, bands at 8 k-points): 50 s on 32 vCPUs (AMD EPYC).", "HSE06 single point with band energies (64 atoms, 6 k-points, bands at 2 k-points): 31 s on 16 vCPUs (AMD EPYC).", "HSE06+SOC single point with band energies (64 atoms, 6 k-points, bands at 2 k-points): 2.3 min on 32 vCPUs (AMD EPYC).", "Together these used 1.8 vCPU-hours."]}}